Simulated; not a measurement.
{"formula": "Nb6MoZn", "space_group": "I4/mmm", "property": "relaxed structure and formation energy", "method": {"name": "r²SCAN", "program": "dft", "known_error": "On alloys and other crystals with few anions or none in our tests, it missed measured formation enthalpies by 0.05 eV per atom and volumes by 1.5% on average. Its competing phases and elements may have used any of our builds. Put on one zero, their energies agreed within 0.13 meV per atom in nine of ten, but about one magnetic run in fifty ended in another state."}, "notes": ["A learned potential took the relaxation's first steps, and DFT finished it. No distortion of lower symmetry was looked for, except any that an order of spins or orbitals brings, so the crystal may be unstable against one.", "The hull is built from a list of measured and predicted phases of these elements, in the same method. Most of those were relaxed by a learned potential and then loosely by DFT, which in a few left the potential's cell as it was.", "In our tests the cohesive energies of 22 transition metals missed by 0.4 eV per atom on average, and a compound carries its elements' errors in proportion.", "The states at the Fermi level are averaged over about 0.1 eV.", "A label such as Nb1 counts that element's sites, in the structure's order.", "The formation energy is relative to bcc Nb, bcc Mo and hcp Zn.", "Our list of phases has no other structure of this formula, so none was compared."], "structure": {"cell": {"a": 4.622, "c": 12.956}, "sites": [["Nb", "4e", 0, 0, 0.2494], ["Nb", "8g", 0, 0.5, 0.1233], ["Mo", "2a", 0, 0, 0], ["Zn", "2b", 0, 0, 0.5]], "relaxed_in": "r²SCAN", "before_relaxation": {"source": "a calculated one from the Alexandria database", "space_group": "I4/mmm", "cell": {"a": 4.648, "c": 13.043}, "sites": [["Nb", "4e", 0, 0, 0.2491], ["Nb", "8g", 0, 0.5, 0.1232], ["Mo", "2a", 0, 0, 0], ["Zn", "2b", 0, 0, 0.5]]}}, "values": {"formation_energy_eV_per_atom": 0.014, "energy_above_hull_meV_per_atom": 98, "cohesive_energy_eV_per_atom": 5.7, "band_gap_eV": 0.0, "states_at_fermi_level_per_eV_per_atom": 1.1, "unenhanced_sommerfeld_coefficient_mJ_per_K2_per_mol_of_atoms": 2.59, "density_g_per_cm3": 8.63, "volume_Å3_per_atom": 17.3, "magnetic_order": "none", "dimensions_of_bonding": 3, "is_polar": false, "nearest_neighbours_Å": {"Nb–Mo": 2.81, "Nb–Zn": 2.81, "Nb–Nb": 2.83}, "neighbours": {"Nb1": "12 Nb (4 at 2.83, 4 at 2.84 and 4 at 3.27 Å), 1 Mo at 3.23 Å and 1 Zn at 3.25 Å", "Nb2": "2 Mo at 2.81 Å, 2 Zn at 2.81 Å and 10 Nb (4 at 2.83 to 2.84 and 6 at 3.19 to 3.28 Å)", "Mo": "10 Nb (8 at 2.81 and 2 at 3.23 Å) and 4 Zn at 3.27 Å", "Zn": "10 Nb (8 at 2.81 and 2 at 3.25 Å) and 4 Mo at 3.27 Å"}, "lowest_mixture_of_other_formulas": [{"formula": "Nb", "share_of_atoms": 0.393}, {"formula": "Nb2Mo", "space_group": "I4/mmm", "share_of_atoms": 0.375, "formation_energy_eV_per_atom": -0.1, "structure_is_from": "Alexandria"}, {"formula": "Nb6Zn7", "space_group": "R-3m", "share_of_atoms": 0.232, "formation_energy_eV_per_atom": -0.204, "structure_is_from": "the Materials Project"}], "energy_above_that_mixture_meV_per_atom": 98}, "notes_on_the_results": {"notes": ["No lower state came from starting with parallel or opposed spins."]}, "run_times": {"relaxation_and_ground_state": ["The learned potential PET-MAD, first guess at the structure, which DFT may not use (8 atoms): 13 s on 4 vCPUs (AMD EPYC).", "r²SCAN single point, 17 runs: from 9 s (8 atoms, 243 k-points, light settings) to 42 s (16 atoms, 128 k-points, spin-polarised, light settings) on 4 vCPUs (Intel Xeon), summing to 5.8 min.", "r²SCAN relaxation (8 atoms, 256 k-points, 5 steps): 23 s on 4 vCPUs (Intel Xeon).", "r²SCAN single point with band energies (8 atoms, 400 k-points, bands at 153 k-points): 24 s on 4 vCPUs (Intel Xeon).", "Together these used 27 vCPU-minutes."]}}